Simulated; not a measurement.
{"formula": "Co2CrS4", "space_group": "Imma", "property": "band gap", "method": {"name": "HSE06, without phonons or spin–orbit coupling", "program": "dft", "known_error": "In our tests on 44 magnetic insulators of 3d metals, HSE06 missed the measured gap, mostly an edge of absorption, by 0.7 eV on average, and was usually too wide."}, "notes": ["Whether the gap is direct is judged in the zone of the magnetic cell, which is twice as large as the crystal's primitive cell and folds its bands.", "HSE06 can open a false gap in a magnetic chalcogenide, pnictide or intermetallic compound of V, Cr, Fe, Co or Ni that is really a metal, or make a real gap far too wide: in one of our tests three times the measured one.", "The remaining notes are on the crystal's structure and ground state.", "r²SCAN's large moments can open a gap in a chalcogenide or pnictide of Fe, Co or Ni that is really a metal, as FeSe is, though a real gap may also be over twice as wide.", "r²SCAN can choose the wrong magnetic order, or give one to a crystal that really has none."], "values": {"band_gap_eV": 1.46, "gap_type": "indirect", "least_direct_gap_eV": 1.8}, "structure": {"cell": {"a": 6.831, "b": 6.86, "c": 9.707}, "sites": [["Co", "4a", 0, 0, 0], ["Co", "4e", 0, 0.25, 0.6251], ["Cr", "4c", 0.25, 0.25, 0.25], ["S", "8h", 0, 0.0123, 0.2355], ["S", "8i", 0.2231, 0.25, 1.0045]], "relaxed_in": "r²SCAN", "starting_structure": "a calculated one from the Alexandria database"}, "ground_state": {"method": "r²SCAN", "program": "dft", "energy_above_hull_meV_per_atom": 35, "band_gap_eV": 0.31, "magnetic_order": "antiferromagnetic"}, "run_times": {"this_property": ["HSE06 single point with band energies (28 atoms, 3×3×3 k-mesh, bands at 11 k-points, spin-polarised): 92 s on 32 vCPUs (AMD EPYC)."]}}